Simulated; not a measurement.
{"formula": "ZrIrAs", "space_group": "F-43m", "property": "piezoelectric response", "method": {"name": "r²SCAN, from the Berry phases and stresses of strained cells, the Born charges and the vibrations at Γ, at 0 K", "program": "dft", "known_error": "In our tests of r²SCAN on three crystals like wurtzite, d₃₃ was 2 to 20% from the measured one, and a soft crystal's coefficients, or those whose electrons' and atoms' parts largely cancel, can be much further off."}, "notes": ["The coefficients are the independent ones of one domain, in Voigt's notation, with x along a and y in the plane of a and b. e is for a held strain, and d for a free crystal. Both change sign in the inverted crystal.", "The values leave out spin–orbit coupling.", "The remaining notes are on the crystal's structure and ground state.", "With spin–orbit coupling a gap in r²SCAN is usually too narrow, so it needn't be nearer the real one than the gap without."], "values": {"largest_longitudinal_e_C_per_m2": 0.32, "largest_longitudinal_d_pC_per_N": 2.1, "largest_shear_d_pC_per_N": 3.7, "size_of_hydrostatic_d_pC_per_N": 0.0, "largest_longitudinal_g_mV_m_per_N": 10.7, "largest_thickness_coupling_k2_percent": 0.2, "largest_shear_thickness_coupling_k2_percent": 0.5, "largest_clamped_film_e31f_C_per_m2": 0.31, "largest_harvesting_figure_GPa": 0.5, "e_C_per_m2": {"e14": 0.28}, "d_pC_per_N": {"d14": 3.7}, "elastic_constants_GPa": {"C11": 246, "C12": 132, "C44": 76.1}}, "structure": {"cell": {"a": 6.123}, "sites": [["Zr", "4a", 0, 0, 0], ["Ir", "4c", 0.25, 0.25, 0.25], ["As", "4b", 0.5, 0.5, 0.5]], "relaxed_in": "r²SCAN", "starting_structure": "a calculated one from the Materials Project"}, "ground_state": {"method": "r²SCAN", "program": "dft", "energy_above_hull_meV_per_atom": 0, "magnetic_order": "none"}, "notes_on_the_results": {"notes": ["The longitudinal e is largest in size along [111], at +0.32 C/m². Of that, −0.36 comes from the electrons with the atoms held, and +0.68 from the atoms' shifts, to which the vibration at 220 cm⁻¹ (74% Zr, 15% Ir and 11% As, by kinetic energy) gives +0.80.", "A plate's most nearly longitudinal thickness vibration has a coupling k² of up to 0.2%, with the plate's normal along [111]. Along it, the static permittivity with the cell held is 22.3, and the stiffness against stretching is 271 GPa. A shear thickness vibration's k² is up to 0.5%, with the normal along [110]. Its motion is along (x, y, z) = (0.00, 0.00, 1.00), with an e of 0.28 C/m² in size and a stiffness at zero field of 76.1 GPa. The static permittivity along that normal is 22.3.", "In a film that its substrate holds in the plane, the transverse coefficient e₃₁,f, which is the charge on its faces for a stretch in the plane, is up to 0.31 C/m² in size, with the film's normal along (x, y, z) = (0.51, 0.51, 0.69). With that normal, e₃₁,f is −0.31 C/m² for a stretch along (x, y, z) = (0.71, −0.71, 0.00), against −0.25 for one across that. Of the −0.31, +0.35 comes from the electrons with the atoms held, and −0.66 from the atoms' shifts, to which the vibration at 220 cm⁻¹ (74% Zr, 15% Ir and 11% As, by kinetic energy) gives −0.78. The harvesting figure e₃₁,f²/ε is up to 0.50 GPa, with the normal along (x, y, z) = (0.51, 0.51, 0.69), where the film's relative permittivity is 22.4.", "In size, the largest longitudinal d is 2.1 pC/N, along [111]. The largest voltage coefficient g of a plate with electrodes on its faces, which is d over the free crystal's permittivity, both along its normal, is 10.7 mV m/N, along [111]. The largest shear coefficient of any cut is 3.7 pC/N in size, with the field along [001], and the shear in the plane normal to the field. The crystal isn't polar, so an equal pressure on all sides gives no polarisation.", "The remaining notes are on the crystal's structure and ground state.", "At its size, the gap in r²SCAN is typically 20 to 40% too narrow, by our tests, and can be under half the real one."]}, "run_times": {"this_property": ["r²SCAN DFPT Γ-point phonons, permittivity and Born charges with their ground state (3 atoms, 9×9×9 k-mesh, further k-points of its own for the field's response): 32 s on 4 vCPUs (Intel Xeon Platinum 8488C).", "r²SCAN single point with Berry-phase polarisation, 3 runs (3 atoms, 11×11×11 k-mesh): 18 to 39 s each on 4 vCPUs, summing to 79 s.", "Together these used 7.4 vCPU-minutes."]}}